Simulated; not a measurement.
{"formula": "LaTeCl", "space_group": "P4/nmm", "property": "orbital make-up of the electronic states", "method": {"name": "r²SCAN+rVV10, with Löwdin's projections of the states", "program": "our DFT code", "known_error": "In our tests on 61 crystals, our DFT code and VASP agreed within 0.05 eV on a centre and 1 point on a share nine times in ten, but another choice of orbitals often changes a share by 10 to 60% of itself, and typically moves a centre by 0.1 eV, or by 0.3 for an early metal's d and 0.7 for a metal's p."}, "notes": ["Our DFT code projects the states on free atoms' orbitals, made orthogonal by Löwdin's method, and our own script averages over energy, so counts and shares are approximate.", "A shell's centre is the mean energy of the middle 80% of its filled states, over all its element's atoms, and its marks are the means around their 10% and 90% points. Its count includes its share of the bonds, so a formally empty shell has one too.", "Energies are from the valence-band top, and states are counted down to −12 eV, or −17 for La 5d, Te 5s, Te 5p and Cl 3p. A shell may have gaps between its marks, so its centre is a mean and needn't be a level. Weight in a distant band can pull a mark far out, and the centre too.", "The shares of the highest filled and the lowest empty state are means over any states that are degenerate with them. Those within 0.3 eV can differ, since a flatter band nearby can outweigh that state.", "The rest of the states lies in shells that aren't named, such as most elements' outer s, or in no orbital, as between the atoms. Most metals' empty p shells aren't projected on, so their neighbours' counts and shares take in part of that weight.", "The d shell of La is wide enough to take in part of the neighbours' states, so its weight in the filled states can be too high.", "The f shell of La is empty in the free atom, so its count is mixed in from other states, and its weight in the filled states depends much on the projection.", "r²SCAN puts the empty f levels of La too low, so their share of the lowest empty states can be too high.", "These states are calculated without spin–orbit coupling, which would split Te 5p.", "The remaining notes are on the crystal's structure and ground state.", "With spin–orbit coupling a gap in r²SCAN+rVV10 is usually too narrow, so it needn't be nearer the real one than the gap without."], "caution": "The crystal's structure or ground state is in some doubt; see the notes after the results.", "values": {"filled_shells": {"La 5d": {"electrons_per_atom": 1.7, "centre_eV": null, "lower_mark_eV": null, "upper_mark_eV": -0.9}, "La 4f": {"electrons_per_atom": 0.2, "centre_eV": -1.93, "lower_mark_eV": -5.0, "upper_mark_eV": -0.5}, "Te 5s": {"electrons_per_atom": 1.7, "centre_eV": -10.11, "lower_mark_eV": -10.5, "upper_mark_eV": -9.7}, "Te 5p": {"electrons_per_atom": 4.5, "centre_eV": -1.64, "lower_mark_eV": -3.0, "upper_mark_eV": -0.6}, "Cl 3p": {"electrons_per_atom": 5.3, "centre_eV": -4.41, "lower_mark_eV": -5.5, "upper_mark_eV": -2.8}}, "shares_within_0.3_eV_of_the_valence_band_top_percent": {"Te 5p": 79, "Cl 3p": 6, "La 4f": 5, "La 5d": 5, "Te 5s": 1, "the rest": 4}, "shares_within_0.3_eV_of_the_conduction_band_bottom_percent": {"La 5d": 80, "La 4f": 9, "Te 5p": 2, "the rest": 8}, "shares_of_the_highest_filled_state_percent": {"Te 5p": 78, "Cl 3p": 13, "Te 5s": 1, "La 4f": 1, "the rest": 7}, "shares_of_the_lowest_empty_state_percent": {"La 5d": 85, "La 4f": 6, "the rest": 9}}, "structure": {"origin_choice": 2, "cell": {"a": 4.535, "c": 8.274}, "sites": [["La", "2c", 0.25, 0.25, 0.241], ["Te", "2c", 0.25, 0.25, 0.6389], ["Cl", "2a", 0.75, 0.25, 0]], "relaxed_in": "r²SCAN+rVV10", "starting_structure": "a calculated one from the Materials Project"}, "ground_state": {"method": "r²SCAN+rVV10", "program": "our DFT code", "energy_above_hull_meV_per_atom": 0, "magnetic_order": "none"}, "notes_on_the_results": {"notes": ["Part of La 5d lies far down, among the s bands, which pull its lower mark down to −9.8 eV, and can pull its centre too, which comes out at −3.31 eV, so neither is given as a value.", "The remaining notes are on the crystal's structure and ground state.", "At its size, the gap in r²SCAN+rVV10 is typically 20 to 40% too narrow, by our tests, and can be under half the real one."]}, "run_times": {"this_property": ["Our DFT code, r²SCAN+rVV10 single point with density of states (6 atoms, 196 k-points, 1,008-point k-mesh for the density of states): 8 s on 16 vCPUs (AMD EPYC)."]}}